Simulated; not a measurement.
{"material": "amorphous Mg₀.₇Hf₀.₃O₁.₃ on SiGe", "family": "amorphous insulators on silicon, germanium and other cubic channels", "design": {"channel": "SiGe", "host": "Mg", "guest": "Hf", "share": 0.3, "nitrogen": 0}, "what": "one periodic stack of amorphous Mg₀.₇Hf₀.₃O₁.₃ and SiGe(001), with two interfaces", "formula": "Hf18Mg42Ge44O94Si44", "method": "A stack is periodic, with two abrupt interfaces on SiGe(001), and has no native oxide, interlayer, hydrogen or fixed charge. The insulator has just enough extra anions to take the electrons of the faces' cut bonds. The channel is an unstrained, ordered cell of eight atoms, and not a random alloy. The insulator was melted and quenched between the faces by the learned potential PET-MAD, with every mass set to 25 u, under restraints that keep the channel whole, its back bonds free of anions, the anions apart and the film unpolarised. Then r²SCAN relaxed it for up to about eight steps at one k-point, with the channel's inner planes held, and lined up the two sides by the potentials at their atoms. The insulator's edges are medians over 6 cells of the glass alone, which PET-MAD quenched and r²SCAN relaxed. They are from PBE0 with 1/ε∞ of exact exchange, in one snapshot of PET-MAD's zero-point and 300 K vibrations. The channel's edges are HSE06's at r²SCAN's lattice, with the valence edge raised as spin–orbit coupling raises r²SCAN's. The code is our DFT code, but for the channel's lattice and spin–orbit shift and the glass's ε∞, which are VASP's.", "check_against_measurements": {"summary": "This method failed its check, against internal photoemission from one group on 12 channels and photoemission from seven groups on silicon. Between channels, a change in the insulator's conduction edge over the channel's valence edge was 0.68 eV off (root mean square), where 0.5 was allowed and predicting no change gives 0.70. A change of insulator was 0.69 eV off for electrons, against 0.64, and 0.87 for holes, against 0.92. Without silica, both were about twice as far off as predicting no change. Against internal photoemission, the conduction edges of insulators other than silica lay 0.5 eV too low on silicon, on average, and 0.5 eV too high on germanium. Barriers for holes were 0.7 eV too high on average, and Al₂O₃'s and HfO₂'s on silicon 0.9 to 2.3 eV too high. Nine of the alloy channels weren't compared, SiGe among them. The channel's gap, which the barrier for electrons subtracts, is unchecked, as are the density, the permittivity and the bonds.", "properties": {}}, "caveats": ["The potential feels no long-range field, and it sets where the ions near the interface end up, and so the interface's dipole. Melting eight pairs again in r²SCAN moved their mean barriers by up to 0.7 eV, and the standard errors leave that out.", "A stack has a gap if r²SCAN gives it over 0.3 eV at its one k-point. The others are averaged in, and the mean is unsound if they are the majority.", "By our own rule, a cell is partly crystallised if its cations' strongest Bragg peak is over half a perfect crystal's. Glassy ones have 0.15 to 0.4 of it, and some lie between.", "The hybrid's gaps of these glasses can miss those of real films by about 2 eV either way. Silica's is 9.9 eV against a measured 8.9 (Afanas'ev and Stesmans, 2000)."], "this_stack": {"electron_barrier_ev": 1.281, "hole_barrier_ev": 3.836, "r2scan_gap_at_one_k_point_ev": 0.195}, "mean_of_all_stacks": {"electron_barrier_ev": 1.833, "hole_barrier_ev": 3.284, "percent_with_a_gap": 90.0}, "partly_crystallised": false, "strongest_bragg_peak_of_the_cations": 0.241, "mean_atom_of_the_channel_faces": {"bonds_to_insulator_anions": 2.062, "bonds_to_insulator_cations": 0.188, "bonds_along_the_face": 0.0, "share_with_under_four_bonds": 0.0}, "largest_force_left_ev_angstrom": 0.027, "quench_ps": 14.4, "structure_from_learned_potential": {"lattice_angstrom": [[11.106, 0.0, 0.0], [0.0, 11.106, 0.0], [0.0, 0.0, 31.257]], "sites_fractional": [["Si", 0.0421, 0.0152, 0.4469], ["Ge", 0.2469, 0.2356, 0.4408], ["Si", 0.0391, 0.5164, 0.4496], ["Ge", 0.2408, 0.7349, 0.4404], ["Si", 0.5219, 0.0276, 0.4536], ["Ge", 0.7478, 0.2213, 0.4434], ["Si", 0.5104, 0.5504, 0.4557], ["Ge", 0.7477, 0.7415, 0.4457], ["Si", 0.126, 0.3782, 0.4012], ["Ge", 0.392, 0.1195, 0.4009], ["Si", 0.1249, 0.876, 0.3996], ["Ge", 0.3919, 0.63, 0.399], ["Si", 0.6299, 0.3589, 0.4001], ["Ge", 0.8962, 0.1141, 0.4026], ["Si", 0.6196, 0.8834, 0.4061], ["Ge", 0.893, 0.621, 0.4034], ["Si", 0.0047, 0.2522, 0.3566], ["Ge", 0.2527, 0.0009, 0.3561], ["Si", 0.0032, 0.7512, 0.3559], ["Ge", 0.2534, 0.5017, 0.3565], ["Si", 0.503, 0.2483, 0.3545], ["Ge", 0.7503, 0.9998, 0.3583], ["Si", 0.5094, 0.7589, 0.356], ["Ge", 0.7502, 0.5008, 0.3579], ["Si", 0.1223, 0.125, 0.3109], ["Ge", 0.3778, 0.375, 0.3109], ["Si", 0.1223, 0.625, 0.3109], ["Ge", 0.3778, 0.875, 0.3109], ["Si", 0.6223, 0.125, 0.3109], ["Ge", 0.8778, 0.375, 0.3109], ["Si", 0.6223, 0.625, 0.3109], ["Ge", 0.8778, 0.875, 0.3109], ["Si", 0.0027, 0.0, 0.2665], ["Ge", 0.2472, 0.25, 0.2665], ["Si", 0.0027, 0.5, 0.2665], ["Ge", 0.2472, 0.75, 0.2665], ["Si", 0.5027, 0.0, 0.2665], ["Ge", 0.7472, 0.25, 0.2665], ["Si", 0.5027, 0.5, 0.2665], ["Ge", 0.7472, 0.75, 0.2665], ["Si", 0.1223, 0.375, 0.2221], ["Ge", 0.3778, 0.125, 0.2221], ["Si", 0.1223, 0.875, 0.2221], ["Ge", 0.3778, 0.625, 0.2221], ["Si", 0.6223, 0.375, 0.2221], ["Ge", 0.8778, 0.125, 0.2221], ["Si", 0.6223, 0.875, 0.2221], ["Ge", 0.8778, 0.625, 0.2221], ["Si", 0.0027, 0.25, 0.1777], ["Ge", 0.2472, 0.0, 0.1777], ["Si", 0.0027, 0.75, 0.1777], ["Ge", 0.2472, 0.5, 0.1777], ["Si", 0.5027, 0.25, 0.1777], ["Ge", 0.7472, 0.0, 0.1777], ["Si", 0.5027, 0.75, 0.1777], ["Ge", 0.7472, 0.5, 0.1777], ["Si", 0.1223, 0.125, 0.1332], ["Ge", 0.3778, 0.375, 0.1332], ["Si", 0.1223, 0.625, 0.1332], ["Ge", 0.3778, 0.875, 0.1332], ["Si", 0.6223, 0.125, 0.1332], ["Ge", 0.8778, 0.375, 0.1332], ["Si", 0.6223, 0.625, 0.1332], ["Ge", 0.8778, 0.875, 0.1332], ["Si", 0.0041, 0.0017, 0.09], ["Ge", 0.2466, 0.2472, 0.0872], ["Si", 0.0044, 0.5029, 0.0889], ["Ge", 0.2425, 0.7505, 0.0883], ["Si", 0.4979, 0.0052, 0.0854], ["Ge", 0.7512, 0.243, 0.0908], ["Si", 0.5002, 0.5068, 0.0906], ["Ge", 0.7367, 0.7546, 0.0881], ["Si", 0.1252, 0.3781, 0.0438], ["Ge", 0.3682, 0.1254, 0.0376], ["Si", 0.1098, 0.8721, 0.0448], ["Ge", 0.3803, 0.6331, 0.0446], ["Si", 0.6208, 0.3725, 0.0533], ["Ge", 0.8855, 0.1255, 0.0455], ["Si", 0.6146, 0.8799, 0.0394], ["Ge", 0.8703, 0.6257, 0.0485], ["Si", 0.9807, 0.2755, 0.0018], ["Ge", 0.2321, 0.98, 0.9927], ["Si", 0.9693, 0.7613, 0.0039], ["Ge", 0.2831, 0.4788, 0.0006], ["Si", 0.4984, 0.2731, 0.005], ["Ge", 0.7755, 0.9855, 0.9994], ["Si", 0.4603, 0.7819, 0.9973], ["Ge", 0.7616, 0.4742, 0.0081], ["O", 0.2775, 0.4676, 0.5574], ["Mg", 0.1392, 0.7663, 0.6028], ["Mg", 0.779, 0.4746, 0.4862], ["Mg", 0.6699, 0.3378, 0.7954], ["O", 0.2185, 0.9713, 0.8498], ["O", 0.7783, 0.5369, 0.5459], ["O", 0.6694, 0.9405, 0.7446], ["O", 0.44, 0.6664, 0.655], ["Mg", 0.0051, 0.6634, 0.7012], ["Mg", 0.1642, 0.0625, 0.603], ["O", 0.2359, 0.9812, 0.553], ["O", 0.8822, 0.5411, 0.7274], ["O", 0.8378, 0.2802, 0.6782], ["O", 0.7902, 0.0048, 0.5486], ["Mg", 0.3, 0.6655, 0.8104], ["O", 0.0449, 0.2197, 0.9591], ["O", 0.3414, 0.2408, 0.7182], ["O", 0.8292, 0.2583, 0.8018], ["O", 0.7855, 0.2928, 0.4947], ["O", 0.2717, 0.5339, 0.8542], ["Mg", 0.9373, 0.3361, 0.5362], ["O", 0.021, 0.7231, 0.5538], ["Mg", 0.3968, 0.9157, 0.8526], ["O", 0.0932, 0.2873, 0.7359], ["O", 0.8741, 0.8606, 0.9846], ["O", 0.0271, 0.4409, 0.898], ["O", 0.5974, 0.1143, 0.5832], ["O", 0.8017, 0.783, 0.5885], ["O", 0.1402, 0.1171, 0.4639], ["Hf", 0.1172, 0.8535, 0.8834], ["Mg", 0.8999, 0.1104, 0.5823], ["Hf", 0.8761, 0.8779, 0.6461], ["Mg", 0.1464, 0.9157, 0.7903], ["O", 0.2707, 0.2701, 0.8918], ["O", 0.5935, 0.244, 0.9679], ["O", 0.9921, 0.9515, 0.4896], ["Mg", 0.385, 0.8416, 0.6477], ["Hf", 0.2233, 0.3794, 0.6967], ["Mg", 0.522, 0.5464, 0.7453], ["O", 0.454, 0.908, 0.7026], ["O", 0.0221, 0.4815, 0.812], ["Hf", 0.9132, 0.1179, 0.8284], ["O", 0.7833, 0.536, 0.6317], ["O", 0.4822, 0.9401, 0.8008], ["O", 0.2202, 0.78, 0.6641], ["O", 0.2318, 0.0158, 0.7451], ["O", 0.6249, 0.6887, 0.7835], ["O", 0.5634, 0.5788, 0.5879], ["O", 0.2363, 0.5032, 0.9463], ["O", 0.7955, 0.7692, 0.4998], ["O", 0.9615, 0.459, 0.4885], ["O", 0.4144, 0.7363, 0.8545], ["Hf", 0.9146, 0.377, 0.8529], ["Mg", 0.5037, 0.3089, 0.6879], ["O", 0.8703, 0.7661, 0.7972], ["O", 0.2138, 0.731, 0.9133], ["Mg", 0.1489, 0.3442, 0.9283], ["O", 0.5765, 0.2936, 0.8868], ["Mg", 0.0083, 0.4415, 0.7515], ["O", 0.9624, 0.972, 0.8792], ["Mg", 0.4035, 0.3796, 0.5223], ["Mg", 0.9863, 0.1934, 0.6953], ["O", 0.6435, 0.8375, 0.6445], ["Mg", 0.6913, 0.1869, 0.918], ["O", 0.5284, 0.1335, 0.6693], ["O", 0.3848, 0.6954, 0.7554], ["O", 0.6076, 0.3715, 0.7352], ["Mg", 0.3727, 0.5723, 0.6037], ["Hf", 0.1806, 0.3501, 0.5938], ["O", 0.7622, 0.9984, 0.8332], ["Mg", 0.1865, 0.3757, 0.841], ["O", 0.0898, 0.2941, 0.6503], ["O", 0.9938, 0.0159, 0.7849], ["Mg", 0.4349, 0.3336, 0.7678], ["O", 0.414, 0.3831, 0.9831], ["O", 0.3592, 0.8814, 0.9873], ["O", 0.9745, 0.7306, 0.8772], ["O", 0.2782, 0.4419, 0.639], ["O", 0.2948, 0.2688, 0.4938], ["Mg", 0.6193, 0.9796, 0.6856], ["O", 0.2587, 0.0247, 0.6549], ["Mg", 0.2661, 0.6145, 0.5208], ["Hf", 0.912, 0.8663, 0.5369], ["Hf", 0.518, 0.828, 0.7566], ["O", 0.8096, 0.2787, 0.5853], ["O", 0.3068, 0.2821, 0.8072], ["Hf", 0.3551, 0.6229, 0.8995], ["O", 0.8712, 0.3657, 0.9888], ["O", 0.777, 0.0559, 0.9487], ["O", 0.852, 0.2184, 0.8873], ["Hf", 0.6151, 0.5855, 0.8384], ["Mg", 0.3021, 0.6354, 0.7019], ["O", 0.0748, 0.8094, 0.7383], ["O", 0.6288, 0.1242, 0.4705], ["Mg", 0.563, 0.4059, 0.934], ["O", 0.5549, 0.4139, 0.4428], ["Mg", 0.2492, 0.095, 0.8953], ["O", 0.8503, 0.7934, 0.7017], ["O", 0.1533, 0.7636, 0.8235], ["O", 0.1386, 0.5351, 0.7139], ["O", 0.5451, 0.2053, 0.8024], ["Mg", 0.0771, 0.6008, 0.9196], ["O", 0.2873, 0.2057, 0.5875], ["O", 0.2988, 0.7222, 0.575], ["O", 0.377, 0.4648, 0.7196], ["O", 0.7025, 0.7294, 0.8772], ["O", 0.0071, 0.4541, 0.5862], ["Mg", 0.4342, 0.115, 0.6099], ["Mg", 0.6397, 0.6582, 0.9301], ["Hf", 0.3752, 0.8729, 0.5408], ["O", 0.9977, 0.9528, 0.597], ["O", 0.6446, 0.6111, 0.4712], ["Mg", 0.9396, 0.1005, 0.9255], ["Hf", 0.4374, 0.2319, 0.8556], ["Mg", 0.2098, 0.1847, 0.7674], ["O", 0.61, 0.3614, 0.6417], ["O", 0.3002, 0.7732, 0.4912], ["Hf", 0.6654, 0.4242, 0.5859], ["O", 0.9909, 0.0026, 0.6844], ["O", 0.4893, 0.7154, 0.9526], ["Hf", 0.6188, 0.6597, 0.6455], ["Hf", 0.1526, 0.9249, 0.6967], ["O", 0.9904, 0.7101, 0.6381], ["O", 0.4442, 0.9901, 0.4946], ["O", 0.0294, 0.6772, 0.97], ["O", 0.6872, 0.516, 0.9606], ["O", 0.7558, 0.4745, 0.8386], ["Mg", 0.6588, 0.6776, 0.5354], ["Mg", 0.0102, 0.6599, 0.8175], ["O", 0.1724, 0.9884, 0.9382], ["O", 0.4495, 0.9382, 0.5999], ["Mg", 0.7731, 0.675, 0.7447], ["O", 0.5284, 0.5465, 0.8958], ["O", 0.0478, 0.2427, 0.8394], ["O", 0.0551, 0.2093, 0.5611], ["Mg", 0.2078, 0.1389, 0.5248], ["O", 0.148, 0.6073, 0.4671], ["Hf", 0.8306, 0.8372, 0.8542], ["Mg", 0.6261, 0.0464, 0.7954], ["Mg", 0.6959, 0.196, 0.6395], ["Mg", 0.9216, 0.3575, 0.6312], ["Mg", 0.6622, 0.1914, 0.5316], ["Mg", 0.7458, 0.4358, 0.6974], ["Mg", 0.9072, 0.8946, 0.7501], ["Hf", 0.6414, 0.9374, 0.5855], ["O", 0.5658, 0.3422, 0.5431], ["O", 0.5648, 0.8211, 0.5442], ["O", 0.6456, 0.6063, 0.7041], ["O", 0.4229, 0.0719, 0.8801], ["O", 0.4257, 0.5422, 0.497], ["O", 0.5176, 0.4689, 0.8049], ["Hf", 0.9108, 0.6123, 0.5886], ["O", 0.7693, 0.0264, 0.6384], ["Mg", 0.3755, 0.0724, 0.702]]}, "structure_after_r2scan": {"lattice_angstrom": [[11.106, 0.0, 0.0], [0.0, 11.106, 0.0], [0.0, 0.0, 31.257]], "sites_fractional": [["Si", 0.0342, 0.0152, 0.4448], ["Ge", 0.2397, 0.2348, 0.438], ["Si", 0.0325, 0.518, 0.446], ["Ge", 0.2356, 0.734, 0.4377], ["Si", 0.5154, 0.0277, 0.451], ["Ge", 0.7392, 0.222, 0.4411], ["Si", 0.5011, 0.5483, 0.4528], ["Ge", 0.7379, 0.7403, 0.4424], ["Si", 0.1195, 0.378, 0.3997], ["Ge", 0.3883, 0.1211, 0.3992], ["Si", 0.1195, 0.8758, 0.3983], ["Ge", 0.3864, 0.6303, 0.3964], ["Si", 0.6241, 0.3586, 0.3979], ["Ge", 0.8898, 0.1154, 0.401], ["Si", 0.6118, 0.8852, 0.4045], ["Ge", 0.8897, 0.6237, 0.4016], ["Si", 0.0019, 0.2505, 0.3552], ["Ge", 0.2507, 0.9994, 0.3551], ["Si", 0.0018, 0.7498, 0.354], ["Ge", 0.2492, 0.499, 0.3551], ["Si", 0.5009, 0.2459, 0.3526], ["Ge", 0.7459, 0.9983, 0.3569], ["Si", 0.5072, 0.7579, 0.3545], ["Ge", 0.7469, 0.4999, 0.3572], ["Si", 0.1223, 0.125, 0.3109], ["Ge", 0.3778, 0.375, 0.3109], ["Si", 0.1223, 0.625, 0.3109], ["Ge", 0.3778, 0.875, 0.3109], ["Si", 0.6223, 0.125, 0.3109], ["Ge", 0.8778, 0.375, 0.3109], ["Si", 0.6223, 0.625, 0.3109], ["Ge", 0.8778, 0.875, 0.3109], ["Si", 0.0027, 0.0, 0.2665], ["Ge", 0.2472, 0.25, 0.2665], ["Si", 0.0027, 0.5, 0.2665], ["Ge", 0.2472, 0.75, 0.2665], ["Si", 0.5027, 0.0, 0.2665], ["Ge", 0.7472, 0.25, 0.2665], ["Si", 0.5027, 0.5, 0.2665], ["Ge", 0.7472, 0.75, 0.2665], ["Si", 0.1223, 0.375, 0.2221], ["Ge", 0.3778, 0.125, 0.2221], ["Si", 0.1223, 0.875, 0.2221], ["Ge", 0.3778, 0.625, 0.2221], ["Si", 0.6223, 0.375, 0.2221], ["Ge", 0.8778, 0.125, 0.2221], ["Si", 0.6223, 0.875, 0.2221], ["Ge", 0.8778, 0.625, 0.2221], ["Si", 0.0027, 0.25, 0.1777], ["Ge", 0.2472, 0.0, 0.1777], ["Si", 0.0027, 0.75, 0.1777], ["Ge", 0.2472, 0.5, 0.1777], ["Si", 0.5027, 0.25, 0.1777], ["Ge", 0.7472, 0.0, 0.1777], ["Si", 0.5027, 0.75, 0.1777], ["Ge", 0.7472, 0.5, 0.1777], ["Si", 0.1223, 0.125, 0.1332], ["Ge", 0.3778, 0.375, 0.1332], ["Si", 0.1223, 0.625, 0.1332], ["Ge", 0.3778, 0.875, 0.1332], ["Si", 0.6223, 0.125, 0.1332], ["Ge", 0.8778, 0.375, 0.1332], ["Si", 0.6223, 0.625, 0.1332], ["Ge", 0.8778, 0.875, 0.1332], ["Si", 0.0037, 0.0011, 0.0893], ["Ge", 0.2467, 0.2468, 0.0869], ["Si", 0.0034, 0.5032, 0.0883], ["Ge", 0.2423, 0.75, 0.0881], ["Si", 0.4972, 0.0037, 0.0848], ["Ge", 0.7496, 0.2443, 0.0908], ["Si", 0.5008, 0.506, 0.0901], ["Ge", 0.738, 0.7524, 0.0873], ["Si", 0.1228, 0.3757, 0.0433], ["Ge", 0.3669, 0.1243, 0.0365], ["Si", 0.1077, 0.8679, 0.044], ["Ge", 0.3785, 0.6312, 0.0438], ["Si", 0.6196, 0.3717, 0.0519], ["Ge", 0.8817, 0.1249, 0.0451], ["Si", 0.6125, 0.8761, 0.0383], ["Ge", 0.8701, 0.6238, 0.0459], ["Si", 0.9777, 0.2727, 0.0013], ["Ge", 0.2326, 0.9741, 0.9931], ["Si", 0.9671, 0.762, 0.001], ["Ge", 0.2802, 0.4772, 1.0], ["Si", 0.4957, 0.2724, 0.0039], ["Ge", 0.7711, 0.9849, 0.9989], ["Si", 0.4577, 0.778, 0.9959], ["Ge", 0.7597, 0.4705, 0.0058], ["O", 0.2699, 0.4656, 0.5551], ["Mg", 0.1339, 0.768, 0.5997], ["Mg", 0.7748, 0.4771, 0.4835], ["Mg", 0.6572, 0.334, 0.7936], ["O", 0.2123, 0.9672, 0.85], ["O", 0.77, 0.5386, 0.5431], ["O", 0.6603, 0.9344, 0.7433], ["O", 0.4251, 0.658, 0.6537], ["Mg", 0.9971, 0.6652, 0.6982], ["Mg", 0.1623, 0.0611, 0.6016], ["O", 0.2261, 0.9791, 0.5503], ["O", 0.873, 0.5425, 0.7238], ["O", 0.8288, 0.277, 0.6744], ["O", 0.7804, 0.0089, 0.5467], ["Mg", 0.2935, 0.6626, 0.8101], ["O", 0.0403, 0.2161, 0.9582], ["O", 0.3479, 0.249, 0.7113], ["O", 0.8162, 0.2532, 0.8012], ["O", 0.7796, 0.2933, 0.4919], ["O", 0.2681, 0.5309, 0.8537], ["Mg", 0.9325, 0.3418, 0.5327], ["O", 0.0084, 0.7258, 0.551], ["Mg", 0.391, 0.9103, 0.8522], ["O", 0.0853, 0.2888, 0.7328], ["O", 0.8727, 0.864, 0.9828], ["O", 0.0337, 0.4314, 0.8921], ["O", 0.5891, 0.1135, 0.5824], ["O", 0.7922, 0.7885, 0.5882], ["O", 0.1357, 0.1143, 0.461], ["Hf", 0.11, 0.85, 0.8834], ["Mg", 0.9026, 0.1155, 0.5745], ["Hf", 0.8801, 0.8834, 0.6439], ["Mg", 0.1435, 0.9135, 0.7891], ["O", 0.2639, 0.2641, 0.8909], ["O", 0.5868, 0.2424, 0.9652], ["O", 0.9809, 0.956, 0.488], ["Mg", 0.3861, 0.8397, 0.6465], ["Hf", 0.2207, 0.3782, 0.6957], ["Mg", 0.515, 0.5426, 0.744], ["O", 0.4411, 0.9074, 0.7029], ["O", 0.0106, 0.4825, 0.8077], ["Hf", 0.9003, 0.1124, 0.8284], ["O", 0.7787, 0.5289, 0.6289], ["O", 0.4726, 0.9373, 0.8], ["O", 0.2147, 0.7888, 0.6607], ["O", 0.2217, 0.025, 0.7453], ["O", 0.6156, 0.6821, 0.7811], ["O", 0.5541, 0.5743, 0.5855], ["O", 0.232, 0.501, 0.9451], ["O", 0.7837, 0.7712, 0.4968], ["O", 0.956, 0.4619, 0.4855], ["O", 0.4128, 0.7303, 0.8531], ["Hf", 0.9097, 0.3744, 0.8477], ["Mg", 0.5082, 0.2976, 0.6864], ["O", 0.8632, 0.7654, 0.7949], ["O", 0.212, 0.7282, 0.9107], ["Mg", 0.1463, 0.3394, 0.9291], ["O", 0.572, 0.2886, 0.8833], ["Mg", 0.0027, 0.4458, 0.747], ["O", 0.9546, 0.9694, 0.8779], ["Mg", 0.3968, 0.3766, 0.5205], ["Mg", 0.9815, 0.1965, 0.691], ["O", 0.6067, 0.8312, 0.6415], ["Mg", 0.6873, 0.1847, 0.9166], ["O", 0.5274, 0.1261, 0.6683], ["O", 0.3723, 0.6998, 0.7548], ["O", 0.6018, 0.3726, 0.7327], ["Mg", 0.3612, 0.5685, 0.6017], ["Hf", 0.1722, 0.3485, 0.5917], ["O", 0.7538, 0.9931, 0.8308], ["Mg", 0.1807, 0.3751, 0.8429], ["O", 0.0782, 0.2913, 0.6461], ["O", 0.9904, 0.0174, 0.7839], ["Mg", 0.4176, 0.3316, 0.7656], ["O", 0.4104, 0.3817, 0.9816], ["O", 0.3589, 0.8778, 0.9828], ["O", 0.9683, 0.7271, 0.8741], ["O", 0.2718, 0.4365, 0.6372], ["O", 0.2892, 0.2673, 0.4908], ["Mg", 0.6115, 0.9722, 0.6845], ["O", 0.2566, 0.034, 0.6542], ["Mg", 0.2604, 0.6125, 0.5181], ["Hf", 0.8987, 0.8673, 0.5342], ["Hf", 0.5084, 0.8255, 0.756], ["O", 0.8041, 0.2778, 0.5813], ["O", 0.2931, 0.2777, 0.8058], ["Hf", 0.3532, 0.6196, 0.8993], ["O", 0.8712, 0.3643, 0.986], ["O", 0.7703, 0.054, 0.9475], ["O", 0.8538, 0.214, 0.8853], ["Hf", 0.6078, 0.581, 0.8366], ["Mg", 0.2892, 0.6377, 0.702], ["O", 0.0701, 0.8123, 0.7353], ["O", 0.6232, 0.1228, 0.4685], ["Mg", 0.5589, 0.4006, 0.9319], ["O", 0.5419, 0.4121, 0.4384], ["Mg", 0.249, 0.0885, 0.8966], ["O", 0.8447, 0.7972, 0.6989], ["O", 0.1468, 0.7617, 0.8218], ["O", 0.1277, 0.5376, 0.7095], ["O", 0.5325, 0.2009, 0.7989], ["Mg", 0.077, 0.5941, 0.917], ["O", 0.2788, 0.204, 0.5844], ["O", 0.2907, 0.7189, 0.5718], ["O", 0.3582, 0.4726, 0.7236], ["O", 0.6967, 0.725, 0.8749], ["O", 0.9997, 0.4567, 0.5832], ["Mg", 0.424, 0.114, 0.6108], ["Mg", 0.6365, 0.653, 0.9285], ["Hf", 0.3669, 0.8728, 0.5383], ["O", 0.9915, 0.9592, 0.5933], ["O", 0.6361, 0.6078, 0.4677], ["Mg", 0.9344, 0.0956, 0.926], ["Hf", 0.4291, 0.2281, 0.8531], ["Mg", 0.1562, 0.1828, 0.7786], ["O", 0.6026, 0.3555, 0.6382], ["O", 0.2952, 0.7714, 0.4884], ["Hf", 0.6588, 0.4206, 0.583], ["O", 0.991, 0.0064, 0.6802], ["O", 0.4853, 0.7088, 0.9512], ["Hf", 0.6021, 0.655, 0.6434], ["Hf", 0.1521, 0.9318, 0.6957], ["O", 0.9854, 0.7111, 0.6352], ["O", 0.4375, 0.9896, 0.4921], ["O", 0.0204, 0.6862, 0.963], ["O", 0.6875, 0.509, 0.9572], ["O", 0.7512, 0.4728, 0.8362], ["Mg", 0.6464, 0.6752, 0.5325], ["Mg", 0.0034, 0.6595, 0.815], ["O", 0.1686, 0.9837, 0.9386], ["O", 0.4363, 0.9402, 0.5966], ["Mg", 0.7644, 0.6765, 0.7416], ["O", 0.5246, 0.5408, 0.8941], ["O", 0.0436, 0.2389, 0.83], ["O", 0.0495, 0.2142, 0.555], ["Mg", 0.2016, 0.1389, 0.5224], ["O", 0.1431, 0.6067, 0.4637], ["Hf", 0.8247, 0.8321, 0.8528], ["Mg", 0.6159, 0.0423, 0.7938], ["Mg", 0.6892, 0.1881, 0.6367], ["Mg", 0.9104, 0.3607, 0.6283], ["Mg", 0.6586, 0.1864, 0.5304], ["Mg", 0.7393, 0.4361, 0.6947], ["Mg", 0.9047, 0.8921, 0.7492], ["Hf", 0.6304, 0.9354, 0.5846], ["O", 0.5608, 0.3392, 0.5399], ["O", 0.5563, 0.8201, 0.5423], ["O", 0.6363, 0.6047, 0.7015], ["O", 0.4195, 0.0686, 0.8783], ["O", 0.4185, 0.539, 0.4944], ["O", 0.5107, 0.4628, 0.8037], ["Hf", 0.9023, 0.6137, 0.5867], ["O", 0.753, 0.0117, 0.6388], ["Mg", 0.3689, 0.076, 0.7042]]}, "definitions": "The barrier for holes is the channel's valence edge less the insulator's, and that for electrons is the insulator's conduction edge less the channel's. By our own rule, the glass's valence edge passes over one filled level for every 20 anions, which in oxides usually puts it 0.2 to 0.7 eV under the highest, and with nitrogen can put it further. Its conduction edge passes over up to as many empty levels that are spread over fewer than ten atoms.", "run_times": ["r²SCAN and HSE06 on the channel's crystal in our DFT code (8 atoms): 40 s on 16 vCPUs (AMD EPYC).", "melt, quench and vibrations of the glass with PET-MAD, 6 runs (115 atoms): 2,476 to 5,601 s each on 4 vCPUs (AMD EPYC).", "r²SCAN relaxation of the glass in our DFT code, 6 runs (115 atoms): 113 to 581 s each on 16 vCPUs (AMD EPYC, Intel Xeon).", "levels of the glass in our DFT code, once with HSE06 and twice with dielectric-dependent PBE0, 6 runs (115 atoms): 352 to 670 s each on 16 vCPUs (AMD EPYC, Intel Xeon).", "melt and quench of the insulator on the channel with PET-MAD, 10 runs (242 atoms): 709 to 1,594 s each on 16 vCPUs (AMD EPYC, Intel Xeon).", "r²SCAN relaxation of the stack in our DFT code, 10 runs (242 atoms): 151 to 756 s each on 16 vCPUs (AMD EPYC, Intel Xeon)."]}